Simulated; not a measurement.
{"formula": "MgNiTi(PO4)3", "space_group": "R3c", "property": "magnetic ground state among collinear orders", "method": {"name": "r²SCAN+U (U = 2.4 eV on Ni and 1.4 eV on Ti)", "program": "dft", "known_error": "On oxides and halides with a U in our tests, it told rightly whether a magnet has a net moment or is an antiferromagnet in 158 of 184, missed measured ordered moments by 0.3 μB on average, and gave an order to 10 of 11 that really have none. Its competing phases and elements may have used any of our builds. Put on one zero, their energies agreed within 0.13 meV per atom in nine of ten, but about one magnetic run in fifty ended in another state."}, "notes": ["The moments are spins alone, and a site's is that within a sphere whose radius is about 0.4 of its atom's shortest bond.", "A label such as O1 counts that element's sites, in the structure's order.", "The polarisation is averaged over about 0.1 eV."], "caution": "Some of these results are doubtful; see the notes after them.", "structure": {"cell": {"a": 8.511, "c": 20.369}, "sites": [["Mg", "6a", 0, 0, -0.0004], ["Ni", "6a", 0, 0, 0.1382], ["Ti", "6a", 0, 0, 0.3536], ["P", "18b", 0.0012, 0.2946, 0.2457], ["O", "18b", 0.002, 0.1999, 0.1833], ["O", "18b", 0.006, 0.1921, 0.3073], ["O", "18b", 0.0216, 0.1844, 0.922], ["O", "18b", 0.1679, 0.4852, 0.2388]], "relaxed_in": "r²SCAN+U (U = 2.4 eV on Ni and 1.4 eV on Ti)", "starting_structure": "a calculated one from the Materials Project"}, "values": {"magnetic_order": "ferromagnetic", "kind_of_order_is_decided_in_this_method": true, "net_moment_μB_per_formula_unit": 1.0, "magnetisation_T": 0.055, "site_moments_μB": {"Ni": 1.36, "O1": -0.06, "O4": -0.05}, "spin_polarisation_at_fermi_level_percent": 100, "whole_band_gap_of_the_insulating_spin_eV": 3.24, "list_of_orders": [{"order": "parallel spins", "energy_meV_per_magnetic_atom": 0}, {"order": "spins opposed in 1/6 of the Ni–Ni pairs at 5.97 Å", "energy_meV_per_magnetic_atom": 17.7}, {"order": "spins opposed in 1/3 of the Ni–Ni pairs at 5.97 Å", "energy_meV_per_magnetic_atom": 52}, {"order": "spins opposed in half of the Ni–Ni pairs at 5.97 Å", "energy_meV_per_magnetic_atom": 56}, {"order": "spins opposed in all of the Ni–Ni pairs at 5.97 Å", "energy_meV_per_magnetic_atom": 208}]}, "ground_state": {"method": "r²SCAN+U", "program": "dft", "energy_above_hull_meV_per_atom": 67}, "notes_on_the_results": {"notes": ["By their coarse meshes of k-points, the list's energies can be several meV off.", "This is the lowest state found from seven collinear starts. The list's distances and energies, per Ni, are from rougher runs with fewer k-points, on the structure relaxed from parallel spins. With the two compared states relaxed and with the full k-points, the best other state of short period (spins opposed in 1/3 of the pairs at 5.97 Å) lies 18.0 meV per Ni higher. An order that turns over less often, as with two layers up and two down, or unevenly, as with one spin in four, lies closer to parallel spins, at +12.7 meV per Ni with the full k-points, but isn't counted as the best other state. The gap depends on the magnetic order: on the k-points of the final runs in r²SCAN+U, an order with opposed spins at +18.0 meV per Ni has a gap of about 0.3 eV, where the given order has none. The list leaves out further states, from +129 up.", "The electrons with a U may settle in several states, and this is the lowest that a search found in this cell.", "It is a half-metal, with its gap in the minority spin.", "The crystal comes out as a metal with its U, which suits insulators: a U favours moments, and an order of charges or orbitals that would open a gap can be missed."]}}